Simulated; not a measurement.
{"formula": "Sn2GeF8", "space_group": "C2/m", "property": "surface energy and band edges", "of": {"face": "(2 0 -1)", "termination": "F, with F at 0.53 Å and 2 F at 1.65 Å beneath it as cut"}, "method": {"name": "r²SCAN+rVV10 on a slab, with HSE06 for the band edges that are marked so", "program": "dft", "known_error": "In our tests on ten faces, ionisation energies were on average 0.4 eV off in HSE06 and 0.8 in r²SCAN, and up to 1.1 and 1.7 too low (MgO), and seven faces' affinities 0.3 and 0.4 eV off on average, and up to 0.9 and 1.2; the surface energy is untested."}, "notes": ["Layers, chains or molecules can stay where the learned potential left them, with forces under the limit, so the outer atoms' moves are unsure.", "The cut breaks 4.6 Sn–F (2.39 Å) bonds per nm², for the two new faces together.", "The slab is bare and stoichiometric. A learned potential (PET-OMat) chose its cut and starting positions, from which r²SCAN+rVV10 relaxed it, with its middle held. A reconstruction may have been missed.", "The values leave out spin–orbit coupling.", "The remaining notes are on the crystal's structure and ground state.", "The gap of a halide in r²SCAN+rVV10 is typically 25 to 35% too narrow, by our tests."], "structure": {"cell": {"a": 9.406, "b": 7.13, "c": 5.32, "beta": 105.67}, "sites": [["Sn", "4i", 0.355, 0, 0.7097], ["Ge", "2a", 0, 0, 0], ["F", "4i", 0.1148, 0, 0.7795], ["F", "4i", 0.3999, 0, 0.1167], ["F", "8j", 0.1152, 0.1785, 0.1966]], "relaxed_in": "r²SCAN+rVV10", "starting_structure": "a calculated one from the Alexandria database", "slab": {"atoms": 55, "thickness_A": 19.8, "surface_cell": {"a": 7.04, "b": 7.04, "gamma": 119.2}}}, "values": {"surface_energy_J_per_m2": 0.22, "ionisation_energy_eV": 7.51, "electron_affinity_eV": 3.37, "ionisation_energy_hse06_eV": 7.91, "electron_affinity_hse06_eV": 3.0, "gap_at_face_eV": 4.14, "tensile_surface_stress_averaged_over_directions_N_per_m": 0.3, "outer_atoms_move_out_from_slab_middle_A": {"F": -0.15}}, "ground_state": {"method": "r²SCAN+rVV10", "program": "dft", "energy_above_hull_meV_per_atom": 24, "magnetic_order": "none"}, "run_times": {"this_property": ["The learned potential PET-OMat, first guess at the structure, which DFT may not use (11 atoms): 10 s on 4 vCPUs (AMD EPYC).", "The learned potential PET-OMat, screening and relaxations of candidate slabs, 3 runs (at most 128 atoms): from 50 s (1 face) to 6.0 min (12 faces) on 16 vCPUs (AMD EPYC), summing to 7.7 min.", "r²SCAN+rVV10 relaxation in a fixed cell, 6 runs (cell with vacuum): from 12 s (33 atoms, 9 k-points, 5 steps) to 29 s (55 atoms, 12 k-points, 6 steps) on 16 vCPUs (AMD EPYC), summing to 2.0 min.", "r²SCAN+rVV10 single point, 6 runs (cell with vacuum): from 9 s (33 atoms, 12 k-points) to 18 s (55 atoms, 9 k-points) on 16 vCPUs, summing to 79 s.", "r²SCAN+rVV10 single point, 6 runs: from 8 s (11 atoms, 63 k-points) to 20 s (33 atoms, 4 k-points, cell with vacuum) on 4 vCPUs, summing to 83 s.", "r²SCAN+rVV10 single point with band energies, 3 runs (cell with vacuum): from 30 s (55 atoms, 9 k-points, bands at 13 k-points) to 36 s (55 atoms, 12 k-points, bands at 22 k-points) on 16 vCPUs (AMD EPYC), summing to 99 s.", "r²SCAN+rVV10 single point with band energies, 2 runs (11 atoms, bands at 1 k-point): 7 s (36 k-points) and 7 s (48 k-points) on 4 vCPUs (AMD EPYC).", "HSE06 single point with band energies (11 atoms, 36 k-points, bands at 6 k-points): 17 s on 16 vCPUs (AMD EPYC).", "HSE06 single point, 3 runs (33 atoms, cell with vacuum): from 24 s (4 k-points) to 34 s (6 k-points) on 16 vCPUs (AMD EPYC), summing to 92 s.", "Together these used 4.0 vCPU-hours.", "These runs were for 3 cuts of its faces together."]}}